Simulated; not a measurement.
{"formula": "Y4IrSi3", "space_group": "Pmm2", "property": "magnetic moments under pressure", "method": {"name": "r²SCAN, from cells of slightly less and more volume with the shape and atoms relaxed, at 0 K", "program": "dft", "known_error": "In our tests of r²SCAN on three strongly magnetic metals, the net moment's fall with pressure was within 12% of the measured one in two of them, but three times too small in YFe₂, and in 29 crystals whose d ln m/d ln V was 1 or more, another meta-GGA found no magnetic order in half, and typically differed by a factor of two in the rest."}, "notes": ["The values leave out spin–orbit coupling."], "caution": "Some of these results are doubtful; see the notes after them.", "structure": {"cell": {"a": 3.844, "b": 4.257, "c": 10.714}, "sites": [["Y", "1a", 0, 0, 0], ["Y", "1b", 0, 0.5, 0.4989], ["Y", "1c", 0.5, 0, 0.714], ["Y", "1d", 0.5, 0.5, 0.2189], ["Ir", "1a", 0, 0, 0.2824], ["Si", "1b", 0, 0.5, 0.7822], ["Si", "1c", 0.5, 0, 0.4262], ["Si", "1d", 0.5, 0.5, 0.925]], "relaxed_in": "r²SCAN", "starting_structure": "a calculated one from the Alexandria database"}, "values": {"log_moment_slope_with_log_volume": null, "hydrostatic_bulk_modulus_GPa": 95.1}, "ground_state": {"method": "r²SCAN", "program": "dft", "energy_above_hull_meV_per_atom": 43, "magnetic_order": "ferromagnetic", "kind_of_order_is_decided_in_this_method": false}, "notes_on_the_results": {"notes": ["With 2% less and more volume (steps of 0.02 in ln V), and the shape and atoms relaxed, in the same magnetic order, the pressure changes by +1.98 and −1.82 GPa, which is a bulk modulus of 95.1 GPa. Each 1% of volume changes a by 0.30%, b by 0.36% and c by 0.34%.", "The integral of the spin density's size, which is 0.06 μB per atom, changes by +0.92% when squeezed and by −0.25% when stretched. Those make no single slope, as where the spin state changes. The squeezed side alone gives a d ln m/d ln V of −0.46 and the stretched side −0.12, and neither counts as a result.", "The remaining notes are on the crystal's structure and ground state.", "The magnetic order is undecided, since the lowest states are too close to rank with confidence. DFT often gives a metal weak moments that the real one lacks, so this one's may not be real."]}, "run_times": {"this_property": ["r²SCAN relaxation in a fixed cell, 8 runs (8 atoms, 528 k-points, spin-polarised): from 40 s (2 steps) to 82 s (4 steps) on 16 vCPUs (AMD EPYC), summing to 7.7 min."]}}